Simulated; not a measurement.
{"series": "Ions by the loss of CO from FeCl2(CO)ₙ, in the gas", "what_changes": "the number of CO ligands, n", "about": "These values are gathered from the members' own records, and the series may have further members that aren't given here. A pair of members is compared in the methods that have both. The methods disagree on it if two put it in opposite orders, each by more than any stated margin, and it's otherwise too close to tell if one is within that margin. Signs are counted likewise. A percentage is null where the mean size is within the margin. Agreement between methods doesn't show that they're right.", "quantities": [{"quantity": "the threshold at 0 K of dissociative ionisation, in eV", "methods_and_checks": ["A threshold is the least energy that an electron has to bring for the parts at rest, with no barrier or resonance calculated, and a negative one means that the step gives out energy. Single points in PySCF, in a triple-zeta basis with diffuse functions (quadruple zeta for CCSD(T)), on ωB97X-D3(BJ) structures, with a shared spin–orbit shift and, unless the value is vertical, zero-point energy. A member may never have been made. Each ion has the lowest form that any start reached. Other isomers weren't searched for, and may lie lower. The check that follows covers only the members that are marked as within it. On 16 measured thresholds of dissociative ionisation (of halomethanes, three hydrides and three carbonyls), ωB97M-V is off by a mean of 0.25 eV (2.1%), which passes the limit of 3% that was set beforehand, as do its trends."], "members": [{"member": "e⁻ + FeCl2(CO) → FeCl2⁺ + CO + 2 e⁻", "ωB97M-V": 10.85, "PBE0-D3(BJ)": 10.63, "r²SCAN-D4": 10.36, "B2GP-PLYP-D3(BJ)": 10.79, "CCSD(T)": 10.62}, {"member": "e⁻ + FeCl2(CO)2 → FeCl2(CO)⁺ + CO + 2 e⁻", "ωB97M-V": 10.15, "PBE0-D3(BJ)": 10.01, "r²SCAN-D4": 9.9, "B2GP-PLYP-D3(BJ)": 10.07, "CCSD(T)": 9.95}, {"member": "e⁻ + FeCl2(CO)3 → FeCl2(CO)2⁺ + CO + 2 e⁻", "note": "The methods disagree on the spin of FeCl2(CO)3: the triplet is lower in r²SCAN-D4, by up to 0.37 eV. The relaxed FeCl2(CO)3 is taken as the quintet in every method. The methods disagree on the spin of FeCl2(CO)3: the singlet is lower in r²SCAN-D4, by up to 0.57 eV. The relaxed FeCl2(CO)3 is taken as the quintet in every method. Its own record has more doubts.", "ωB97M-V": 9.33, "PBE0-D3(BJ)": 9.15, "r²SCAN-D4": 8.93, "B2GP-PLYP-D3(BJ)": 9.2}, {"member": "e⁻ + FeCl2(CO)4 → FeCl2(CO)3⁺ + CO + 2 e⁻", "note": "The methods disagree on the spin of FeCl2(CO)3⁺: the quartet is lower in PBE0-D3(BJ) and r²SCAN-D4, by up to 0.34 eV. The relaxed FeCl2(CO)3⁺ is taken as the sextet in every method.", "ωB97M-V": 9.34, "PBE0-D3(BJ)": 9.36, "r²SCAN-D4": 10.07, "B2GP-PLYP-D3(BJ)": 9.52}], "agreement": {"margin": 0.05, "all methods": {"on_each_member's_sign": {"agree": 4, "disagree": 0}, "on_each_pair's_order": {"agree": 4, "disagree": 1, "too_close_to_tell": 1}}, "PBE0-D3(BJ) against ωB97M-V": {"on_each_member's_sign": {"agree": 4, "disagree": 0}, "on_each_pair's_order": {"agree": 5, "disagree": 0, "too_close_to_tell": 1}, "mean_difference": -0.13, "mean_absolute_difference_as_percent_of_the_mean_size": 1.4, "mean_absolute_difference_in_changes_between_members_as_percent_of_their_mean_size": 14.2}, "r²SCAN-D4 against ωB97M-V": {"on_each_member's_sign": {"agree": 4, "disagree": 0}, "on_each_pair's_order": {"agree": 4, "disagree": 1, "too_close_to_tell": 1}, "mean_difference": -0.103, "mean_absolute_difference_as_percent_of_the_mean_size": 4.7, "mean_absolute_difference_in_changes_between_members_as_percent_of_their_mean_size": 70.9}, "B2GP-PLYP-D3(BJ) against ωB97M-V": {"on_each_member's_sign": {"agree": 4, "disagree": 0}, "on_each_pair's_order": {"agree": 5, "disagree": 0, "too_close_to_tell": 1}, "mean_difference": -0.0225, "mean_absolute_difference_as_percent_of_the_mean_size": 1.1, "mean_absolute_difference_in_changes_between_members_as_percent_of_their_mean_size": 17.7}, "CCSD(T) against ωB97M-V": {"on_each_member's_sign": {"agree": 2, "disagree": 0}, "on_each_pair's_order": {"agree": 1, "disagree": 0}, "mean_difference": -0.215, "mean_absolute_difference_as_percent_of_the_mean_size": 2.0, "mean_absolute_difference_in_changes_between_members_as_percent_of_their_mean_size": 4.3}}}, {"quantity": "the threshold at 0 K of dissociative attachment, with the electron on what remains, in eV", "methods_and_checks": ["A threshold is the least energy that an electron has to bring for the parts at rest, with no barrier or resonance calculated, and a negative one means that the step gives out energy. Single points in PySCF, in a triple-zeta basis with diffuse functions (quadruple zeta for CCSD(T)), on ωB97X-D3(BJ) structures, with a shared spin–orbit shift and, unless the value is vertical, zero-point energy. A member may never have been made. Each ion has the lowest form that any start reached. Other isomers weren't searched for, and may lie lower. Thresholds of attachment aren't checked against measurements."], "members": [{"member": "e⁻ + FeCl2(CO) → FeCl2⁻ + CO", "note": "In the reference determinant of B2GP-PLYP-D3(BJ), FeCl2⁻ is a mixture of spins (⟨S²⟩ is 4.17, against 3.75 for a pure quartet), which makes B2GP-PLYP-D3(BJ) less sure.", "ωB97M-V": -1.65, "PBE0-D3(BJ)": -1.34, "r²SCAN-D4": -1.32, "B2GP-PLYP-D3(BJ)": -1.42, "CCSD(T)": -1.44}, {"member": "e⁻ + FeCl2(CO)2 → FeCl2(CO)⁻ + CO", "note": "In the reference determinant of CCSD(T), FeCl2(CO)⁻ is a mixture of spins (⟨S²⟩ is 4.19, against 3.75 for a pure quartet), which makes CCSD(T) and B2GP-PLYP-D3(BJ) less sure.", "ωB97M-V": -1.76, "PBE0-D3(BJ)": -1.84, "r²SCAN-D4": -2.01, "B2GP-PLYP-D3(BJ)": -1.45, "CCSD(T)": -1.81}, {"member": "e⁻ + FeCl2(CO)3 → FeCl2(CO)2⁻ + CO", "note": "The methods disagree on the spin of FeCl2(CO)3: the triplet is lower in r²SCAN-D4, by up to 0.37 eV. The relaxed FeCl2(CO)3 is taken as the quintet in every method. The methods disagree on the spin of FeCl2(CO)3: the singlet is lower in r²SCAN-D4, by up to 0.57 eV. The relaxed FeCl2(CO)3 is taken as the quintet in every method. Its own record has more doubts.", "ωB97M-V": -2.19, "PBE0-D3(BJ)": -2.43, "r²SCAN-D4": -2.88, "B2GP-PLYP-D3(BJ)": -2.43}, {"member": "e⁻ + FeCl2(CO)4 → FeCl2(CO)3⁻ + CO", "note": "In the reference determinant of B2GP-PLYP-D3(BJ), FeCl2(CO)3⁻ is a mixture of spins (⟨S²⟩ is 1.25, against 0.75 for a pure doublet), which makes B2GP-PLYP-D3(BJ) less sure.", "ωB97M-V": -1.93, "PBE0-D3(BJ)": -2.12, "r²SCAN-D4": -2.2, "B2GP-PLYP-D3(BJ)": -1.94}], "agreement": {"margin": 0.05, "all methods": {"on_each_member's_sign": {"agree": 4, "disagree": 0}, "on_each_pair's_order": {"agree": 5, "disagree": 0, "too_close_to_tell": 1}}, "PBE0-D3(BJ) against ωB97M-V": {"on_each_member's_sign": {"agree": 4, "disagree": 0}, "on_each_pair's_order": {"agree": 6, "disagree": 0}, "mean_difference": -0.05, "mean_absolute_difference_as_percent_of_the_mean_size": 10.9, "mean_absolute_difference_in_changes_between_members_as_percent_of_their_mean_size": 98.3}, "r²SCAN-D4 against ωB97M-V": {"on_each_member's_sign": {"agree": 4, "disagree": 0}, "on_each_pair's_order": {"agree": 6, "disagree": 0}, "mean_difference": -0.22, "mean_absolute_difference_as_percent_of_the_mean_size": 20.5, "mean_absolute_difference_in_changes_between_members_as_percent_of_their_mean_size": 172.1}, "B2GP-PLYP-D3(BJ) against ωB97M-V": {"on_each_member's_sign": {"agree": 4, "disagree": 0}, "on_each_pair's_order": {"agree": 5, "disagree": 0, "too_close_to_tell": 1}, "mean_difference": 0.0725, "mean_absolute_difference_as_percent_of_the_mean_size": 10.5, "mean_absolute_difference_in_changes_between_members_as_percent_of_their_mean_size": 105.6}, "CCSD(T) against ωB97M-V": {"on_each_member's_sign": {"agree": 2, "disagree": 0}, "on_each_pair's_order": {"agree": 1, "disagree": 0}, "mean_difference": 0.08, "mean_absolute_difference_as_percent_of_the_mean_size": 7.6, "mean_absolute_difference_in_changes_between_members_as_percent_of_their_mean_size": 236.4}}}]}